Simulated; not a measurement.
{"formula": "SiPN3", "space_group": "P2_1", "property": "dielectric response", "method": {"name": "r²SCAN perturbation theory, at 0 K", "program": "dft", "known_error": "In our tests against measurements, in r²SCAN, electronic permittivities of main-group and closed-shell compounds were typically 4% too high (65 crystals), and static ones under 20 were 4% off (85, mostly measured at room temperature)."}, "notes": ["The indices and the reflectance, at normal incidence, hold well below the gap and above the vibrations, and the polarisability is by Clausius and Mossotti's relation. A single permittivity is a mean over directions, and the single index and the reflectance follow from the mean electronic permittivity. The principal indices are listed lowest first, and the birefringence is their spread.", "Tensors have x along a and y in the plane of a and b, and a Born tensor is that of the atom at its site's listed position, with a row for each direction of the field. An element's sites are numbered in the structure's order.", "The listed frequencies are harmonic, at Γ and transverse, with each degenerate set given once. Stability away from Γ wasn't calculated.", "The static permittivity is for a cell that keeps its shape, so it leaves out any part from a piezoelectric strain.", "The remaining notes are on the crystal's structure and ground state.", "The gap in r²SCAN is typically 20 to 30% too narrow, by our tests."], "values": {"static_permittivity": 7.62, "electronic_permittivity": 3.94, "ionic_permittivity": 3.69, "refractive_index": 1.98, "principal_refractive_indices": [1.929, 1.973, 2.048], "birefringence": 0.119, "reflectance_below_the_gap": 0.109, "electronic_polarisability_Å3_per_formula_unit": 6.62, "static_permittivity_tensor": [[7.4, 0, -0.07], [0, 7.93, 0], [-0.07, 0, 7.54]], "electronic_permittivity_tensor": [[3.72, 0, 0.01], [0, 3.89, 0], [0.01, 0, 4.19]], "born_charges_e": [{"site": "Si", "mean": 3.57, "tensor": [[3.31, 0.17, 0.41], [-0.03, 3.34, 0.17], [-0.08, -0.05, 4.06]]}, {"site": "P", "mean": 3.88, "tensor": [[3.47, 0.03, -0.39], [-0.21, 3.78, 0.24], [0.13, -0.19, 4.38]]}, {"site": "N1", "mean": -2.53, "tensor": [[-2.82, -0.28, -0.77], [-0.3, -2.64, 0.23], [-0.66, 0.39, -2.13]]}, {"site": "N2", "mean": -2.39, "tensor": [[-1.47, -0.03, -0.02], [0.01, -1.51, 0.04], [-0.08, -0.04, -4.19]]}, {"site": "N3", "mean": -2.52, "tensor": [[-2.48, -0.08, 0.77], [0.12, -2.96, 0.49], [0.69, 0.68, -2.12]]}], "infrared_active_frequencies_cm-1": [240, 250, 266, 297, 364, 397, 429, 434, 451, 455, 508, 527, 608, 635, 707, 768, 806, 834, 866, 887, 904, 934, 967, 1001, 1008, 1328, 1333], "permittivity_that_each_adds": [0.01, 0.08, 0.12, 0.01, 0.12, 0.28, 0.07, 0.01, 0.01, 0.34, 0.16, 0.41, 0.02, 0.02, 0.0, 0.02, 0.34, 0.08, 0.26, 0.57, 0.26, 0.05, 0.09, 0.0, 0.09, 0.27, 0.0], "other_optical_frequencies_cm-1": [], "highest_polar_longitudinal_frequency_cm-1": 1485}, "structure": {"cell": {"a": 5.252, "b": 4.674, "c": 5.253, "beta": 119.66}, "sites": [["Si", "2a", 0.1746, 0, 0.1754], ["P", "2a", 0.4921, 0.4924, 0.1643], ["N", "2a", 0.1667, 0.3537, 0.0698], ["N", "2a", 0.273, 0.9318, 0.5176], ["N", "2a", 0.4145, 0.8385, 0.0685]], "relaxed_in": "r²SCAN", "starting_structure": "a calculated one from the Materials Project"}, "ground_state": {"method": "r²SCAN", "program": "dft", "energy_above_hull_meV_per_atom": 10, "magnetic_order": "none"}, "notes_on_the_results": {"notes": ["Of the 3.69 that the ions add to the mean permittivity, 0.57 comes from the vibration at 887 cm⁻¹ (kinetic energy 74% N and 21% P), 0.41 from that at 527 cm⁻¹ (75% N and 18% Si) and 0.34 from that at 455 cm⁻¹ (71% N, 17% Si and 12% P). The lowest vibration that adds 0.1 or more is at 266 cm⁻¹ (81% N and 14% Si), and adds 0.12. The polar vibrations' mean frequency, weighted by what each adds and taken over inverse squares, is 566 cm⁻¹. That leaves out those under 266 cm⁻¹, which together add only 0.09.", "The lowest optical vibration's kinetic energy is 69% N, 16% P and 14% Si, and the highest one's 83% N and 13% P."]}, "run_times": {"this_property": ["r²SCAN DFPT Γ-point phonons, permittivity and Born charges with their ground state (10 atoms, 96 k-points, further k-points of its own for the field's response): 18 s on 16 vCPUs (Intel Xeon)."]}}